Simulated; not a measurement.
{"formula": "EuMnOsP2", "space_group": "I-4m2", "property": "Bader charges", "method": {"name": "r²SCAN, with Bader's analysis of the density", "program": "our DFT code", "known_error": "In our tests on over 100 crystals, our DFT code's and VASP's mean charges of an element differed by 0.01 e in the median, and by about 0.3 e at most, in perchlorates, where our DFT code's match a calculation with all the electrons."}, "notes": ["A Bader charge is not an oxidation state: in a salt it's usually smaller, and in an alloy it also counts how the atoms share the space.", "Our own script averages the atoms' charges, and gives any maximum of the density on a bond between two like atoms of a non-metal or metalloid to those atoms.", "Electrons between the atoms, as in an electride, count as an atom's unless the density has a maximum there.", "The values leave out spin–orbit coupling.", "The remaining notes are on the crystal's structure and ground state.", "r²SCAN puts Eu's filled 4f levels too high, which narrows the gap of a compound of divalent Eu or closes it, and its volume can be 5% too small.", "r²SCAN can give a metal moments that are too large, or that the real one lacks, and can choose the wrong order."], "caution": "The crystal's structure or ground state is in some doubt; see the notes after the results.", "values": {"mean_charges_e": {"Eu": 1.37, "Mn": 0.77, "Os": -0.4, "P": -0.87}, "mean_basin_volumes_Å3": {"Eu": 19.1, "Mn": 10.6, "Os": 18.9, "P": 19.2}}, "structure": {"cell": {"a": 3.84, "c": 11.81}, "sites": [["Eu", "2a", 0, 0, 0], ["Mn", "2c", 0, 0.5, 0.25], ["Os", "2d", 0, 0.5, 0.75], ["P", "4e", 0, 0, 0.3642]], "relaxed_in": "r²SCAN", "starting_structure": "a calculated one from the Open Quantum Materials Database"}, "ground_state": {"method": "r²SCAN", "program": "our DFT code", "energy_above_hull_meV_per_atom": 51, "magnetic_order": "antiferromagnetic"}, "notes_on_the_results": {"notes": ["The remaining notes are on the crystal's structure and ground state.", "The crystal's relaxation moved far from the starting structure."]}, "run_times": {"this_property": ["Our DFT code, r²SCAN single point with Bader charges (10 atoms, 600 k-points, spin-polarised): 35 s on 16 vCPUs (AMD EPYC)."]}}